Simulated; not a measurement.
{"series": "Crystals of M(C9H18N)4 (C9H18N is CC(C)(C)C(=[N-])C(C)(C)C)", "what_changes": "the metal M, or the crystal's form", "about": "These values are gathered from the members' own records, and the series may have further members that aren't given here. A pair of members is compared in the methods that have both. The methods disagree on it if two put it in opposite orders, each by more than any stated margin, and it's otherwise too close to tell if one is within that margin. Signs are counted likewise. A percentage is null where the mean size is within the margin. Agreement between methods doesn't show that they're right.", "quantities": [{"quantity": "the static energy of sublimation, in kJ/mol", "methods_and_checks": ["Plane-wave PAW DFT in VASP 6.6.1, at 520 eV, without spin–orbit coupling. rev-vdW-DF2 relaxed the crystal, with its cell and in its starting symmetry unless a mode at Γ proved clearly unstable, and the free molecule. r²SCAN-D4, r²SCAN+rVV10 and, in all but the dearest crystals, PBE0-D4 are single points on those structures. The compound is taken to stay this crystal and to evaporate whole: melting, other crystal forms, the loss of a ligand and decomposition weren't calculated, so a value doesn't show that it can be sublimed. In a check against measurements, rev-vdW-DF2 met our marks for enthalpies and temperatures, but missed our mark for changes between like compounds. They're mostly halides, carbonyls, cyclopentadienyls and β-diketonates, with no amide or alkoxide. Some vibrations, single points and gases' shapes were redone after its first scores. On 69 measured crystals the enthalpy's mean error was 13% in rev-vdW-DF2, 13% in r²SCAN-D4, 19% in r²SCAN+rVV10 and 11% in PBE0-D4, with biases of +8%, +3%, +17% and +3%. Part of that is the measurements', as two of one compound differ by 13% on average, in the 39 that have several. In rev-vdW-DF2 the change between 92 like pairs was off by 14 kJ/mol (81% of its mean size), with the right sign in 40 of the 53 changes of 10 kJ/mol or more. On 29, the kelvins at which a measured pressure is reached were off by 8%, 12%, 8% and 12%, in that order of methods, and the pressures by a mean 1.0, 1.6, 1.0 and 1.7 powers of ten. For the 16 metal-organics, hypothetical packings included, log10 of the calculated pressure over the measured one averaged +1.2, +1.9, +0.1 and +2.4, and 9 M(acac)3's entropies of sublimation were 12 to 20% too high, which r²SCAN+rVV10's high enthalpies offset. Hypothetical packings were off by 24% in 25 enthalpies and 15% in 6 temperatures, in rev-vdW-DF2. The worst temperature, ZrBr4's, was off by -44%."], "members": [{"member": "V(C9H18N)4 in Pnna, COD 4346715", "rev-vdW-DF2": 174.5, "r²SCAN-D4": 146.0, "r²SCAN+rVV10": 177.5, "PBE0-D4": 134.9}, {"member": "Co(C9H18N)4 in P-1, COD 7109043", "note": "The methods differ unusually, so one may have filled other orbitals in the gas than in the crystal.", "rev-vdW-DF2": 165.2, "r²SCAN-D4": 136.2, "r²SCAN+rVV10": 166.9, "PBE0-D4": 121.8}, {"member": "Nb(C9H18N)4 in Pnna, COD 4346716", "rev-vdW-DF2": 176.4, "r²SCAN-D4": 149.3, "r²SCAN+rVV10": 179.1, "PBE0-D4": 139.9}], "agreement": {"margin": 2.0, "all methods": {"on_each_member's_sign": {"agree": 3, "disagree": 0}, "on_each_pair's_order": {"agree": 2, "disagree": 0, "too_close_to_tell": 1}}, "r²SCAN-D4 against rev-vdW-DF2": {"on_each_member's_sign": {"agree": 3, "disagree": 0}, "on_each_pair's_order": {"agree": 2, "disagree": 0, "too_close_to_tell": 1}, "mean_difference": -28.2, "mean_absolute_difference_as_percent_of_the_mean_size": 16.4, "mean_absolute_difference_in_changes_between_members_as_percent_of_their_mean_size": 17.0}, "r²SCAN+rVV10 against rev-vdW-DF2": {"on_each_member's_sign": {"agree": 3, "disagree": 0}, "on_each_pair's_order": {"agree": 2, "disagree": 0, "too_close_to_tell": 1}, "mean_difference": 2.47, "mean_absolute_difference_as_percent_of_the_mean_size": 1.4, "mean_absolute_difference_in_changes_between_members_as_percent_of_their_mean_size": 11.6}, "PBE0-D4 against rev-vdW-DF2": {"on_each_member's_sign": {"agree": 3, "disagree": 0}, "on_each_pair's_order": {"agree": 2, "disagree": 0, "too_close_to_tell": 1}, "mean_difference": -39.8, "mean_absolute_difference_as_percent_of_the_mean_size": 23.2, "mean_absolute_difference_in_changes_between_members_as_percent_of_their_mean_size": 61.6}}}]}